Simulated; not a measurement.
{"formula": "LiPb2BrCl4", "space_group": "C2/m", "property": "band gap", "method": {"name": "HSE06, without phonons or spin–orbit coupling, but for the values that name the coupling", "program": "dft", "known_error": "In our tests on ten halides of Tl or Pb, HSE06 without spin–orbit coupling missed the measured gap by 0.3 eV on average, either way."}, "notes": ["The change that spin–orbit coupling makes to the gap is from HSE06 made self-consistent with it.", "In our tests on five halides of Tl or Pb, HSE06's gap with the coupling was 0.4 to 1.0 eV narrower than the measured one.", "Coordinates of k are in the reciprocal axes of the conventional cell."], "values": {"band_gap_eV": 4.07, "gap_type": "indirect", "valence_top_at": "zone-boundary point k = (0, 0, 0.5)", "conduction_bottom_at": "zone-boundary point k = (1, 0, 0)", "least_direct_gap_eV": 4.14, "least_direct_gap_at": "zone-boundary point k = (1, 0, 0)", "band_gap_with_spin_orbit_eV": 3.34, "least_direct_gap_with_spin_orbit_eV": 3.4}, "structure": {"cell": {"a": 12.341, "b": 4.041, "c": 8.676, "beta": 113.65}, "sites": [["Li", "2a", 0, 0, 0], ["Pb", "4i", 0.1886, 0, 0.7237], ["Br", "2d", 0, 0.5, 0.5], ["Cl", "4i", 0.1573, 0, 0.3024], ["Cl", "4i", 0.3799, 0, 0.0577]], "relaxed_in": "r²SCAN+rVV10", "starting_structure": "a calculated one from the Alexandria database"}, "ground_state": {"method": "r²SCAN+rVV10", "program": "dft", "energy_above_hull_meV_per_atom": 34, "band_gap_eV": 3.55, "band_gap_with_spin_orbit_eV": 2.8, "magnetic_order": "none"}, "run_times": {"this_property": ["HSE06 single point with band energies, 2 runs (8 atoms): 6 s (24 k-points, bands at 1 k-point) and 8 s (30 k-points, bands at 7 k-points) on 16 vCPUs (AMD EPYC).", "HSE06+SOC single point with band energies (8 atoms, 24 k-points, bands at 1 k-point): 34 s on 16 vCPUs (Intel Xeon).", "Together these used 13 vCPU-minutes."]}}